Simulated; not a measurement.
{"series": "Ions by the loss of X from CIX2, in the gas", "what_changes": "the ligand X", "about": "These values are gathered from the members' own records, and the series may have further members that aren't given here. A pair of members is compared in the methods that have both. The methods disagree on it if two put it in opposite orders, each by more than any stated margin, and it's otherwise too close to tell if one is within that margin. Signs are counted likewise. A percentage is null where the mean size is within the margin. Agreement between methods doesn't show that they're right.", "quantities": [{"quantity": "the threshold at 0 K of dissociative attachment, with the electron on what is lost, in eV", "methods_and_checks": ["A threshold is the least energy that an electron has to bring for the parts at rest, with no barrier or resonance calculated, and a negative one means that the step gives out energy. Single points in PySCF, in a triple-zeta basis with diffuse functions (quadruple zeta for CCSD(T)), on ωB97X-D3(BJ) structures, with a shared spin–orbit shift and, unless the value is vertical, zero-point energy. A member may never have been made. Each ion has the lowest form that any start reached. Other isomers weren't searched for, and may lie lower. Thresholds of attachment aren't checked against measurements."], "members": [{"member": "e⁻ + CH2I → CHI + H⁻ (X = H)", "note": "The methods disagree on the spin of CHI: the triplet is lower in PBE0-D3(BJ) and r²SCAN-D4, by up to 0.25 eV. The relaxed CHI is taken as the singlet in every method. In the reference determinant of CCSD(T), CHI is a mixture of spins (⟨S²⟩ is 0.48, against 0.00 for a pure singlet), which makes CCSD(T) less sure.", "ωB97M-V": 3.65, "PBE0-D3(BJ)": 3.97, "r²SCAN-D4": 3.95, "B2GP-PLYP-D3(BJ)": 3.94, "CCSD(T)": 3.67}, {"member": "e⁻ + CF2I → CFI + F⁻ (X = F)", "ωB97M-V": 0.81, "PBE0-D3(BJ)": 1.09, "r²SCAN-D4": 1.07, "B2GP-PLYP-D3(BJ)": 0.82, "CCSD(T)": 0.71}, {"member": "e⁻ + CCl2I → CClI + Cl⁻ (X = Cl)", "ωB97M-V": -0.55, "PBE0-D3(BJ)": -0.3, "r²SCAN-D4": -0.42, "B2GP-PLYP-D3(BJ)": -0.48, "CCSD(T)": -0.63}, {"member": "e⁻ + CBr2I → CBrI + Br⁻ (X = Br)", "ωB97M-V": -0.87, "PBE0-D3(BJ)": -0.66, "r²SCAN-D4": -0.8, "B2GP-PLYP-D3(BJ)": -0.78, "CCSD(T)": -0.96}], "agreement": {"margin": 0.05, "all methods": {"on_each_member's_sign": {"agree": 4, "disagree": 0}, "on_each_pair's_order": {"agree": 6, "disagree": 0}}, "PBE0-D3(BJ) against ωB97M-V": {"on_each_member's_sign": {"agree": 4, "disagree": 0}, "on_each_pair's_order": {"agree": 6, "disagree": 0}, "mean_difference": 0.265, "mean_absolute_difference_as_percent_of_the_mean_size": 18.0, "mean_absolute_difference_in_changes_between_members_as_percent_of_their_mean_size": 2.4}, "r²SCAN-D4 against ωB97M-V": {"on_each_member's_sign": {"agree": 4, "disagree": 0}, "on_each_pair's_order": {"agree": 6, "disagree": 0}, "mean_difference": 0.19, "mean_absolute_difference_as_percent_of_the_mean_size": 12.9, "mean_absolute_difference_in_changes_between_members_as_percent_of_their_mean_size": 5.5}, "B2GP-PLYP-D3(BJ) against ωB97M-V": {"on_each_member's_sign": {"agree": 4, "disagree": 0}, "on_each_pair's_order": {"agree": 6, "disagree": 0}, "mean_difference": 0.115, "mean_absolute_difference_as_percent_of_the_mean_size": 7.8, "mean_absolute_difference_in_changes_between_members_as_percent_of_their_mean_size": 5.8}, "CCSD(T) against ωB97M-V": {"on_each_member's_sign": {"agree": 4, "disagree": 0}, "on_each_pair's_order": {"agree": 6, "disagree": 0}, "mean_difference": -0.0625, "mean_absolute_difference_as_percent_of_the_mean_size": 4.9, "mean_absolute_difference_in_changes_between_members_as_percent_of_their_mean_size": 2.5}}}, {"quantity": "the threshold at 0 K of dissociative ionisation, in eV", "methods_and_checks": ["A threshold is the least energy that an electron has to bring for the parts at rest, with no barrier or resonance calculated, and a negative one means that the step gives out energy. Single points in PySCF, in a triple-zeta basis with diffuse functions (quadruple zeta for CCSD(T)), on ωB97X-D3(BJ) structures, with a shared spin–orbit shift and, unless the value is vertical, zero-point energy. A member may never have been made. Each ion has the lowest form that any start reached. Other isomers weren't searched for, and may lie lower. The check that follows covers only the members that are marked as within it. On 16 measured thresholds of dissociative ionisation (of halomethanes, three hydrides and three carbonyls), ωB97M-V is off by a mean of 0.25 eV (2.1%), which passes the limit of 3% that was set beforehand, as do its trends."], "members": [{"member": "e⁻ + CH2I → CHI⁺ + H + 2 e⁻ (X = H)", "ωB97M-V": 13.05, "PBE0-D3(BJ)": 13.02, "r²SCAN-D4": 13.02, "B2GP-PLYP-D3(BJ)": 12.9, "CCSD(T)": 12.91}, {"member": "e⁻ + CF2I → CFI⁺ + F + 2 e⁻ (X = F)", "ωB97M-V": 13.47, "PBE0-D3(BJ)": 13.46, "r²SCAN-D4": 13.47, "B2GP-PLYP-D3(BJ)": 13.36, "CCSD(T)": 13.37}, {"member": "e⁻ + CCl2I → CClI⁺ + Cl + 2 e⁻ (X = Cl)", "ωB97M-V": 11.63, "PBE0-D3(BJ)": 11.64, "r²SCAN-D4": 11.52, "B2GP-PLYP-D3(BJ)": 11.46, "CCSD(T)": 11.5}, {"member": "e⁻ + CBr2I → CBrI⁺ + Br + 2 e⁻ (X = Br)", "ωB97M-V": 10.82, "PBE0-D3(BJ)": 10.89, "r²SCAN-D4": 10.78, "B2GP-PLYP-D3(BJ)": 10.75, "CCSD(T)": 10.77}], "agreement": {"margin": 0.05, "all methods": {"on_each_member's_sign": {"agree": 4, "disagree": 0}, "on_each_pair's_order": {"agree": 6, "disagree": 0}}, "PBE0-D3(BJ) against ωB97M-V": {"on_each_member's_sign": {"agree": 4, "disagree": 0}, "on_each_pair's_order": {"agree": 6, "disagree": 0}, "mean_difference": 0.01, "mean_absolute_difference_as_percent_of_the_mean_size": 0.2, "mean_absolute_difference_in_changes_between_members_as_percent_of_their_mean_size": 3.4}, "r²SCAN-D4 against ωB97M-V": {"on_each_member's_sign": {"agree": 4, "disagree": 0}, "on_each_pair's_order": {"agree": 6, "disagree": 0}, "mean_difference": -0.045, "mean_absolute_difference_as_percent_of_the_mean_size": 0.4, "mean_absolute_difference_in_changes_between_members_as_percent_of_their_mean_size": 3.6}, "B2GP-PLYP-D3(BJ) against ωB97M-V": {"on_each_member's_sign": {"agree": 4, "disagree": 0}, "on_each_pair's_order": {"agree": 6, "disagree": 0}, "mean_difference": -0.125, "mean_absolute_difference_as_percent_of_the_mean_size": 1.0, "mean_absolute_difference_in_changes_between_members_as_percent_of_their_mean_size": 3.6}, "CCSD(T) against ωB97M-V": {"on_each_member's_sign": {"agree": 4, "disagree": 0}, "on_each_pair's_order": {"agree": 6, "disagree": 0}, "mean_difference": -0.105, "mean_absolute_difference_as_percent_of_the_mean_size": 0.9, "mean_absolute_difference_in_changes_between_members_as_percent_of_their_mean_size": 3.2}}}, {"quantity": "the threshold at 0 K of dissociative attachment, with the electron on what remains, in eV", "methods_and_checks": ["A threshold is the least energy that an electron has to bring for the parts at rest, with no barrier or resonance calculated, and a negative one means that the step gives out energy. Single points in PySCF, in a triple-zeta basis with diffuse functions (quadruple zeta for CCSD(T)), on ωB97X-D3(BJ) structures, with a shared spin–orbit shift and, unless the value is vertical, zero-point energy. A member may never have been made. Each ion has the lowest form that any start reached. Other isomers weren't searched for, and may lie lower. Thresholds of attachment aren't checked against measurements."], "members": [{"member": "e⁻ + CH2I → CHI⁻ + H (X = H)", "ωB97M-V": 2.72, "PBE0-D3(BJ)": 2.71, "r²SCAN-D4": 2.69, "B2GP-PLYP-D3(BJ)": 2.73, "CCSD(T)": 2.68}, {"member": "e⁻ + CF2I → CFI⁻ + F (X = F)", "ωB97M-V": 2.56, "PBE0-D3(BJ)": 2.62, "r²SCAN-D4": 2.6, "B2GP-PLYP-D3(BJ)": 2.54, "CCSD(T)": 2.51}, {"member": "e⁻ + CCl2I → CClI⁻ + Cl (X = Cl)", "ωB97M-V": 1.11, "PBE0-D3(BJ)": 1.17, "r²SCAN-D4": 1.03, "B2GP-PLYP-D3(BJ)": 1.06, "CCSD(T)": 0.97}, {"member": "e⁻ + CBr2I → CBrI⁻ + Br (X = Br)", "ωB97M-V": 0.29, "PBE0-D3(BJ)": 0.42, "r²SCAN-D4": 0.29, "B2GP-PLYP-D3(BJ)": 0.35, "CCSD(T)": 0.23}], "agreement": {"margin": 0.05, "all methods": {"on_each_member's_sign": {"agree": 4, "disagree": 0}, "on_each_pair's_order": {"agree": 6, "disagree": 0}}, "PBE0-D3(BJ) against ωB97M-V": {"on_each_member's_sign": {"agree": 4, "disagree": 0}, "on_each_pair's_order": {"agree": 6, "disagree": 0}, "mean_difference": 0.06, "mean_absolute_difference_as_percent_of_the_mean_size": 3.9, "mean_absolute_difference_in_changes_between_members_as_percent_of_their_mean_size": 4.8}, "r²SCAN-D4 against ωB97M-V": {"on_each_member's_sign": {"agree": 4, "disagree": 0}, "on_each_pair's_order": {"agree": 6, "disagree": 0}, "mean_difference": -0.0175, "mean_absolute_difference_as_percent_of_the_mean_size": 2.2, "mean_absolute_difference_in_changes_between_members_as_percent_of_their_mean_size": 4.5}, "B2GP-PLYP-D3(BJ) against ωB97M-V": {"on_each_member's_sign": {"agree": 4, "disagree": 0}, "on_each_pair's_order": {"agree": 6, "disagree": 0}, "mean_difference": 0.0, "mean_absolute_difference_as_percent_of_the_mean_size": 2.1, "mean_absolute_difference_in_changes_between_members_as_percent_of_their_mean_size": 4.1}, "CCSD(T) against ωB97M-V": {"on_each_member's_sign": {"agree": 4, "disagree": 0}, "on_each_pair's_order": {"agree": 6, "disagree": 0}, "mean_difference": -0.0725, "mean_absolute_difference_as_percent_of_the_mean_size": 4.3, "mean_absolute_difference_in_changes_between_members_as_percent_of_their_mean_size": 3.5}}}]}